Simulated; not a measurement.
{"formula": "TbOAt", "space_group": "P4/nmm", "property": "effective masses", "method": {"name": "r²SCAN+rVV10 without spin–orbit coupling or phonons, as the bare bands' conductivity masses, averaged over each edge's carriers at 300 K", "program": "Our DFT code and BoltzTraP2 26.3.1", "known_error": "Without spin–orbit coupling, masses in compounds of Tl, Pb, Bi, Po or At can be far off, and in our tests on two lead chalcogenides were about four times the measured ones or more."}, "notes": ["A carrier's mass is the harmonic mean over directions.", "The distance to the next band is the least at one k-point, among the states within 0.1 eV of the edge.", "Spin–orbit coupling on its heavy atoms can change the masses markedly.", "Real 4f levels, which are left out, can lie within the gap, and then take the place of a band edge.", "Coordinates of k are in the reciprocal axes of the conventional cell.", "The remaining notes are on the crystal's structure and ground state.", "Nearly all the compounds of At from which the hull is built are copies of like elements' compounds, so a missing competing phase is likelier than usual.", "Tb is calculated as trivalent, with its 4f electrons held in the core, so their moment and levels are left out. Its PAW file is pslibrary's, regenerated with an added f projector that was set by agreement with VASP.", "The gap in r²SCAN+rVV10 is usually too narrow, unless a real 4f level lies inside it.", "With spin–orbit coupling a gap in r²SCAN+rVV10 is usually too narrow, so it needn't be nearer the real one than the gap without.", "The ground state's values with spin–orbit coupling are our DFT code's without it, plus the changes that VASP finds in r²SCAN, since our DFT code can't add it with our PAW files that hold 4f electrons in the core."], "caution": "The crystal's structure or ground state is in some doubt; see the notes after the results.", "values": {"electron_mass_mₑ": 1.5, "electron_masses_by_direction_mₑ": {"in the ab plane": 2.2, "along c": 0.92}, "electron_density_of_states_mass_mₑ": 5.2, "effective_density_of_conduction_states_at_300_K_per_cm3": 3e+20, "conduction_bottom_at": "near k = (0.46, 0.42, 0)", "distance_to_the_next_conduction_band_eV": 0.0, "hole_mass_mₑ": 0.55, "hole_masses_by_direction_mₑ": {"in the ab plane": 0.39, "along c": 3.3}, "hole_density_of_states_mass_mₑ": 3.0, "effective_density_of_valence_states_at_300_K_per_cm3": 1.3e+20, "valence_top_at": "near k = (0.37, 0, 0)", "distance_to_the_next_valence_band_eV": 0.0}, "structure": {"origin_choice": 2, "cell": {"a": 3.97, "c": 9.476}, "sites": [["Tb", "2c", 0.25, 0.25, 0.1139], ["O", "2a", 0.75, 0.25, 0], ["At", "2c", 0.25, 0.25, 0.6756]], "relaxed_in": "r²SCAN+rVV10", "starting_structure": "a guess, made by putting other elements into another crystal's structure, with its cell estimated from like compounds, by learned potentials and a fit to DFT's volumes"}, "ground_state": {"method": "r²SCAN+rVV10", "program": "our DFT code", "energy_above_hull_meV_per_atom": 0, "magnetic_order_without_4f_moments": "none"}, "notes_on_the_results": {"notes": ["Two bands meet at the conduction bottom, to within 5 meV.", "The remaining notes are on the crystal's structure and ground state.", "Tb's filled 4f level can really lie above the anions' bands, and narrow the gap greatly. Spin–orbit coupling, left out unless a result names it, is strong in At. In our r²SCAN tests it raised four astatides' formation energies by 0.2 eV per At atom, lowered KAtF₄'s by as much, and narrowed the astatides' gaps by up to 0.9 eV.", "The ground state's band edges weren't searched for again with spin–orbit coupling, so its gap with that may be too wide."]}, "run_times": {"this_property": ["Our DFT code, r²SCAN+rVV10 single point with band energies, 2 runs (6 atoms, 64 k-points): 9 s (bands at 2 k-points) and 14 s (bands at 50 k-points) on 4 vCPUs (Intel Xeon).", "Our DFT code, r²SCAN+rVV10 single point with band energies, 5 runs (6 atoms, 64 k-points): from 8 s (bands at 249 k-points) to 16 s (bands at 320 k-points) on 16 vCPUs (Intel Xeon), summing to 64 s.", "BoltzTraP2, band interpolation and Boltzmann transport (6 atoms, 6 bands, 742 irreducible k-points): 33 s on 4 vCPUs (AMD EPYC).", "Together these used 21 vCPU-minutes."]}}